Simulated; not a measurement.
{"formula": "ScGaMoO6", "space_group": "P4_2nm", "property": "effective masses", "method": {"name": "r²SCAN without spin–orbit coupling or phonons, as the bare bands' conductivity masses, averaged over each edge's carriers at 300 K", "program": "The DFT code and BoltzTraP2 26.3.1", "known_error": "In our tests against HSE06 with spin–orbit coupling, r²SCAN's mean masses were 8% off for the electrons of 12 semiconductors and 13% off for the holes of nine, which were mostly too light."}, "notes": ["A carrier's mass is the harmonic mean over directions.", "The distance to the next band is the least at one k-point, among the states within 0.1 eV of the edge.", "The remaining notes are on the crystal's structure and ground state.", "The gap in r²SCAN is typically 20 to 30% too narrow, by our tests."], "structure": {"cell": {"a": 4.673, "c": 9.076}, "sites": [["Sc", "2a", 0, 0, 0], ["Ga", "2a", 0, 0, 0.3288], ["Mo", "2a", 0, 0, 0.6659], ["O", "4c", 0.1852, 0.1852, 0.4994], ["O", "4c", 0.1992, 0.1992, 0.8124], ["O", "4c", 0.2069, 0.2069, 0.1706]], "relaxed_in": "r²SCAN", "starting_structure": "a calculated one from the Alexandria database"}, "values": {"electron_mass_mₑ": 1.7, "electron_masses_by_direction_mₑ": {"in the ab plane": 2.4, "along c": 1.1}, "electron_density_of_states_mass_mₑ": 1.6, "effective_density_of_conduction_states_at_300_K_per_cm3": 5.2e+19, "conduction_bottom_at": "Γ", "distance_to_the_next_conduction_band_eV": 0.33, "hole_mass_mₑ": 2.1, "hole_masses_by_direction_mₑ": {"in the ab plane": 1.9, "along c": 2.5}, "hole_density_of_states_mass_mₑ": 2.1, "effective_density_of_valence_states_at_300_K_per_cm3": 7.5e+19, "valence_top_at": "Γ", "distance_to_the_next_valence_band_eV": 0.26}, "ground_state": {"method": "r²SCAN", "program": "dft", "energy_above_hull_meV_per_atom": 87, "magnetic_order": "none"}, "run_times": {"this_property": ["r²SCAN single point with band energies, 2 runs (18 atoms, 75 k-points): 13 s (bands at 9 k-points) and 20 s (bands at 40 k-points) on 4 vCPUs (AMD EPYC).", "r²SCAN single point with band energies, 4 runs (18 atoms, 75 k-points): from 13 s (bands at 103 k-points) to 34 s (bands at 320 k-points) on 16 vCPUs (AMD EPYC), summing to 84 s.", "BoltzTraP2, band interpolation and Boltzmann transport (18 atoms, 6 bands, 215 irreducible k-points): 13 s on 4 vCPUs (AMD EPYC).", "Together these used 25 vCPU-minutes."]}}